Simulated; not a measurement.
{"formula": "Ca2Rh5AgSi2", "space_group": "P4/mbm", "property": "plasma frequency and Fermi velocity", "method": {"name": "r²SCAN", "program": "The DFT code and BoltzTraP2 26.3.1", "known_error": "In our tests on 28 metals, its plasma frequencies missed the measured ones by 13% in the median and were mostly too high, most of all in the magnets Fe and FeSn, at 1.7 and 2.6 times the measured."}, "notes": ["BoltzTraP2 interpolated the bands from 462 irreducible k-points. The sums over the Fermi surface are at 300 K, without spin–orbit coupling. The plasma frequency is Drude's, unscreened. All electrons are taken to have one mean free path λ, which isn't calculated. Correlations that make electrons heavier are left out."], "values": {"plasma_frequency_eV": 3.92, "rms_fermi_velocity_1e5_m_per_s": 4.52, "resistivity_times_mean_free_path_1e-16_ohm_m2": 15.6, "lowest_plasma_frequency_eV": 2.85, "highest_plasma_frequency_eV": 5.45, "resistivity_times_mean_free_path_along_best_axis_1e-16_ohm_m2": 8.49, "resistivity_times_mean_free_path_along_worst_axis_1e-16_ohm_m2": 26.9}, "structure": {"cell": {"a": 9.956, "c": 3.303}, "sites": [["Ca", "4g", 0.174, 0.674, 0], ["Rh", "2c", 0, 0.5, 0.5], ["Rh", "8j", 0.069, 0.2174, 0.5], ["Ag", "2a", 0, 0, 0], ["Si", "4g", 0.3739, 0.8739, 0]], "relaxed_in": "r²SCAN", "starting_structure": "a calculated one from the Alexandria database"}, "ground_state": {"method": "r²SCAN", "program": "dft", "energy_above_hull_meV_per_atom": 68, "magnetic_order": "none"}, "notes_on_the_results": {"notes": ["The plasma frequency is 2.85 eV in the ab plane and 5.45 along c, with a root mean square of 3.92. On their own k-mesh, these sums have 0.47 states per eV and atom at the Fermi level.", "The resistivity times λ is 26.9 × 10⁻¹⁶ Ω m² in the ab plane and 8.49 along c, with a harmonic mean of 15.6."]}, "run_times": {"this_property": ["r²SCAN single point with band energies, 7 runs (20 atoms, 144 k-points): from 19 s (bands at 84 k-points) to 1.8 min (bands at 320 k-points) on 16 vCPUs (Intel Xeon), summing to 7.7 min.", "BoltzTraP2, band interpolation and Boltzmann transport, 4 runs (20 atoms, 12 bands): from 3 s (36 irreducible k-points) to 5 s (462 irreducible k-points) on 4 vCPUs (AMD EPYC), summing to 17 s.", "Together these used 2.1 vCPU-hours."]}}